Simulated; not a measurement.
{"formula": "Na2ZnSn2S6", "space_group": "Fdd2", "property": "relaxed structure and ground state", "method": {"name": "rVV10", "program": "VASP 6.6.1", "in_general": "The crystal is relaxed with density functional theory in VASP, a plane-wave PAW code, using rVV10, a nonlocal van der Waals functional, with spin. DFT starts from a learned potential's guess (PET-MAD or PET-OMat) where that lies near the starting structure, and from the starting structure too where the guess goes far. A few collinear magnetic orders are tried wherever a moment survives, and the relaxation keeps the starting symmetry unless such an order lowers it. All this is at 0 K, for perfectly ordered crystals, without zero-point energy, spin–orbit coupling or a Hubbard U. VASP gives the energies, forces and stresses, and our own optimiser moves the atoms and the cell, with the stress corrected for the finite cutoff."}, "values": {"volume_Å3_per_atom": 25.74, "density_g_per_cm3": 3.17, "formation_energy_eV_per_atom": -0.744, "band_gap_eV": 1.47, "least_direct_gap_eV": 1.47, "magnetic_order": "none"}, "structure": {"cell": {"a": 13.138, "b": 23.758, "c": 7.256}, "sites": [["Na", "16b", 0.0802, 0.2022, 0], ["Zn", "8a", 0, 0, 0.232], ["Sn", "16b", 0.1226, 0.1108, 0.5138], ["S", "16b", 0.0362, 0.4202, 0.5489], ["S", "16b", 0.0554, 0.3628, 0.0809], ["S", "16b", 0.103, 0.2643, 0.6698]], "relaxed_in": "rVV10", "starting_structure": "a measured one from the Crystallography Open Database", "before_relaxation": {"space_group": "Fdd2", "cell": {"a": 12.951, "b": 23.58, "c": 7.285}, "sites": [["Na", "16b", 0.0803, 0.2028, 0], ["Zn", "8a", 0, 0, 0.2381], ["Sn", "16b", 0.1234, 0.1115, 0.511], ["S", "16b", 0.0374, 0.4209, 0.5546], ["S", "16b", 0.0545, 0.364, 0.0696], ["S", "16b", 0.1035, 0.266, 0.6728]]}}, "measured": ["Measured at an unlisted temperature: a = 12.951 Å, b = 23.580 Å and c = 7.285 Å (Yohannan and Vidyasagar, Journal of Solid State Chemistry, 2016; COD 1561496). The relaxed volume is 1.8% larger. In the measured cell, the relaxed fractional coordinates put every atom within 0.09 Å of its measured place."], "notes_on_the_results": {"notes": ["Relaxed Na₂ZnSn₂S₆: space group Fdd2, 22 atoms in the primitive cell, 25.74 Å³ per atom, 3.17 g/cm³", "Neighbours: Na has 5 S (4 at 2.82 to 2.89 and 1 at 3.31 Å) [2 more S at 3.85 to 3.87 Å]. Zn has 4 S (2 at 2.36 and 2 at 2.39 Å) [ZnS₄ tetrahedron]. Sn has 4 S at 2.41 to 2.49 Å [SnS₄ tetrahedron, angles 100 to 117°]. S1 has 1 Zn at 2.36 Å, 1 Sn at 2.42 Å (Zn–S–Sn 102°) and 2 Na at 2.89 and 3.31 Å. S2 has 2 Sn at 2.47 and 2.49 Å (101° apart) and 1 Na at 2.88 Å. S3 has 1 Zn at 2.39 Å, 1 Sn at 2.41 Å (Zn–S–Sn 101°) and 2 Na at 2.82 and 2.83 Å. The shortest Na–Sn distance is 3.65 Å, Zn–Sn 3.70 Å and Sn–Sn 3.81 Å.", "Formation energy: −0.744 eV per atom, from bcc Na (space group Im-3m), hcp Zn (space group P6_3/mmc), grey Sn (space group Fd-3m) and orthorhombic S₈ (space group Fddd).", "Magnetism: no moments survive from a start with parallel spins.", "Band gap (rVV10): 1.47 eV, direct, at Γ."]}, "run_times": {"this_calculation": ["VASP, rVV10 single point, 2 runs (22 atoms): 81 s (12 k-points, spin-polarised, light settings) and 3.0 min (48 k-points) on 32 vCPUs (AMD EPYC).", "The learned potential PET-OMat, finite-difference Hessian to precondition DFT's relaxation (22 atoms): 15 s on 4 vCPUs (AMD EPYC).", "VASP, rVV10 relaxation (22 atoms, 12 k-points, 5 steps): 5.7 min on 32 vCPUs (AMD EPYC).", "VASP, rVV10 single point with band energies (22 atoms, 20 k-points, bands at 42 k-points): 7.1 min on 32 vCPUs (AMD EPYC).", "Together these used 9.1 vCPU-hours."]}}